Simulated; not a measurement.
{"formula": "ErCo(CN)6·4H2O", "space_group": "Cmcm", "property": "relaxed structure and formation energy", "method": {"name": "r²SCAN+rVV10", "program": "our DFT code", "known_error": "On molecular and organic crystals with hydrogen in our tests, none with a Hubbard U, it put 14 formation energies 0.1 eV per atom below their measured enthalpies, and made volumes 5% too small, on average. Its competing phases and elements may have used any of our builds. Put on one zero, their energies agreed within 0.13 meV per atom in nine of ten, but about one magnetic run in fifty ended in another state."}, "notes": ["The hull is built from a list of measured and predicted phases of these elements, in the same method. Most of those were relaxed by a learned potential and then loosely by DFT, which in a few left the potential's cell as it was.", "The formation energy leaves out zero-point energy, which matters with so much hydrogen.", "A label such as C1 counts that element's sites, in the structure's order.", "Our list of phases has no other structure of this formula, so none was compared.", "Er is calculated as trivalent, with its 4f electrons held in the core, so their moment and levels are left out. Its PAW file is pslibrary's, regenerated with an added f projector that was set by agreement with VASP.", "Holding 4f in the core leaves false steps in formation energy from one lanthanide to the next. In our tests against measurement, and relative to La₂O₃, the sesquioxides in plain r²SCAN are bound too weakly by 0.4 eV for each Pr, 0.25 for Nd and 0.1 for Sm, and too strongly by up to 0.1 for Tb to Er and 0.2 for Tm. Gd's and Lu's, with 4f in the valence, are 0.15 and 0.2 too weak on that scale. The steps are smaller in alloys. The energy above the hull mostly cancels these steps. A frozen 4f shell overstates the lanthanides' contraction. In our r²SCAN tests against measured cells, insulators' volumes were typically 2% too large with Pr or Nd and 1 to 2% too small with Dy to Tm, against 0.5% too large with Y, La or Lu.", "The gap in r²SCAN+rVV10 is usually too narrow, but the 4f levels that are left out, above all Pr's and Tb's, can really lie inside a wide gap, and make the real one narrower still.", "r²SCAN puts the magnetic metals Cr, Fe and Co too low in energy beside many of their compounds, so this crystal's energy above the hull may be too high."], "structure": {"cell": {"a": 7.222, "b": 12.385, "c": 13.321}, "sites": [["Er", "4c", 0, 0.3238, 0.25], ["Co", "4a", 0, 0, 0], ["C", "8f", 0, 0.1368, 0.0571], ["C", "16h", 0.1835, 0.0448, 0.589], ["O", "8f", 0, 0.3446, 0.6013], ["O", "8g", 0.247, 0.7127, 0.25], ["N", "8f", 0, 0.2222, 0.093], ["N", "16h", 0.2, 0.4253, 0.1421], ["H", "8f", 0, 0.3144, 0.5338], ["H", "8f", 0, 0.4223, 0.5939], ["H", "16h", 0.1727, 0.3047, 0.6908]], "relaxed_in": "r²SCAN+rVV10", "before_relaxation": {"source": "a measured one from the Crystallography Open Database", "space_group": "Cmcm", "cell": {"a": 7.277, "b": 12.648, "c": 13.48}, "sites": [["Er", "4c", 0, 0.3248, 0.25], ["Co", "4a", 0, 0, 0], ["C", "8f", 0, 0.1342, 0.0619], ["C", "16h", 0.1843, 0.0472, 0.588], ["O", "8f", 0, 0.3442, 0.5991], ["O", "8g", 0.2394, 0.7195, 0.25], ["N", "8f", 0, 0.216, 0.0997], ["N", "16h", 0.2012, 0.4232, 0.14], ["H", "8f", 0, 0.307, 0.537], ["H", "8f", 0, 0.419, 0.61], ["H", "16h", 0.162, 0.293, 0.694]]}}, "values": {"formation_energy_eV_per_atom": -0.597, "energy_above_hull_meV_per_atom": 203, "band_gap_eV": 4.81, "gap_is_direct": false, "least_direct_gap_eV": 4.84, "density_g_per_cm3": 2.53, "volume_Å3_per_atom": 11.46, "magnetic_order_without_4f_moments": "none", "dimensions_of_bonding": 3, "is_polar": false, "nearest_neighbours_Å": {"O–H": 0.97, "C–N": 1.16, "Co–C": 1.86, "Er–O": 2.29}, "neighbours": {"Er": "2 O at 2.29 Å and 6 N (4 at 2.40 and 2 at 2.44 Å) [ErO₂N₆ square antiprism]", "Co": "6 C at 1.86 Å [CoC₆ octahedron]", "C1 and C2": "1 N at 1.16 Å and 1 Co at 1.86 Å (N–C–Co 178 to 180°)", "O1": "2 H at 0.97 Å (107° apart)", "O2": "2 H at 0.98 Å (107° apart) and 1 Er at 2.29 Å", "N1 and N2": "1 C at 1.16 Å and 1 Er at 2.40 to 2.44 Å", "H1": "1 O at 0.97 Å, facing 1 N at 2.04 Å (O–H···N 169°)", "H2": "1 O at 0.97 Å, facing 2 N at 2.46 Å (O–H···N 137°)", "H3": "1 O at 0.98 Å, facing 1 O at 1.79 Å (O–H···O 168°)"}, "lowest_mixture_of_other_formulas": [{"formula": "C3H6N6", "space_group": "P2_1/c", "share_of_atoms": 0.481, "formation_energy_eV_per_atom": -0.23}, {"formula": "NH4CH2O2N", "space_group": "Ibam", "share_of_atoms": 0.211, "formation_energy_eV_per_atom": -0.731, "structure_is_from": "the Materials Project"}, {"formula": "Er2O2(CO3)", "space_group": "Cmcm", "share_of_atoms": 0.154, "formation_energy_eV_per_atom": -3.166, "structure_is_by_analogy": true}, {"formula": "C", "share_of_atoms": 0.096}, {"formula": "Co3O4", "space_group": "Fd-3m", "share_of_atoms": 0.034, "formation_energy_eV_per_atom": -1.409, "structure_is_from": "the Materials Project"}, {"formula": "Co", "share_of_atoms": 0.024}], "energy_above_that_mixture_meV_per_atom": 203}, "measured": ["Measured at 300 K: a = 7.277 Å, b = 12.648 Å and c = 13.480 Å (Pretsch et al., Chemical Communications, 2006; COD 7100938). The relaxed volume is 4.0% smaller. In the measured cell, the relaxed fractional coordinates put every atom but H within 0.12 Å of its measured place, and every H within 0.23 Å. A measured place of H is often rough, above all where it was found with X-rays, which hardly see H and put it too near the atom that it is bonded to.", "Measured: volume 11.86 Å³/atom (100 K, diffraction).", "Measured: volume 11.89 Å³/atom (150 K, diffraction)."], "notes_on_the_results": {"notes": ["DFT reaches this structure both by itself and after a learned potential has taken the relaxation's first steps. No distortion of lower symmetry was looked for, except any that an order of spins or orbitals brings, so the crystal may be unstable against one.", "The formation energy is relative to hcp Er (taken without spin, though weak 5d moments would lower that metal by about 20 meV per atom in r²SCAN with 4f frozen), ferromagnetic fcc Co (lower in r²SCAN+rVV10 than its usual form), graphite, O₂ molecules, N₂ molecules and H₂ molecules.", "The relaxed crystal is itself among the listed phases, one from the Materials Project, and the Materials Project or the COD lists a sample in its space group.", "No moments survive from a start with parallel spins.", "The band gap is indirect, from the zone-boundary point k = (0.5, 0.5, 0) to the zone-boundary point k = (0, 1, 0). The least direct gap lies at the zone-boundary point k = (0.5, 0.5, 0). Here k is in the reciprocal axes of the conventional cell."]}, "run_times": {"relaxation_and_ground_state": ["The learned potential PET-OMat, first guess at the structure, which DFT may not use (52 atoms): 16 s on 4 vCPUs (AMD EPYC).", "Our DFT code, r²SCAN+rVV10 single point, 4 runs (52 atoms, 16 k-points, spin-polarised): 12 to 16 s each on 16 vCPUs (AMD EPYC), summing to 55 s.", "Our DFT code, r²SCAN+rVV10 relaxation, 3 runs (52 atoms): from 17 s (16 k-points, 6 steps) to 27 s (16 k-points, 8 steps) on 16 vCPUs (AMD EPYC), summing to 61 s.", "Our DFT code, r²SCAN+rVV10 single point with band energies, 3 runs (52 atoms, 16 k-points): from 9 s (bands at 19 k-points) to 18 s (bands at 44 k-points) on 16 vCPUs (AMD EPYC), summing to 43 s.", "Together these used 43 vCPU-minutes."]}}